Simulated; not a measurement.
{"formula": "Sc3In", "space_group": "P6_3/mmc", "property": "sound speeds, the Debye temperature, and rough estimates of the thermal conductivity", "method": {"name": "Christoffel's equation for sound, starting from the crystal as relaxed in BEEF-vdW", "program": "VASP 6.6.1", "run_in": "BEEF-vdW", "by_quantity": ["Debye temperature, longitudinal speed of sound, transverse speed of sound: BEEF-vdW, from the elastic constants"], "in_general": "The elastic constants, from strained cells in the ground state's own method, give the speeds and the Debye temperature. Cahill's model gives the conductivity of a glass, and Slack's formula a rough one for the crystal, with no scattering calculated and the anharmonicity guessed from Poisson's ratio. In our test on 51 measured crystals, with r²SCAN's elastic constants, Slack's was typically off by a factor of 2.6, either way. The ground state's own program gives the stresses. Our own scripts fit the elastic constants to them, and apply the published formulas."}, "values": {"longitudinal_sound_speed_of_a_polycrystal_in_km/s": 5.07, "shear_sound_speed_of_a_polycrystal_in_km/s": 2.98, "Debye_mean_of_the_sound_speeds_in_km/s": 3.3, "highest_sound_speed_in_any_direction_in_km/s": 5.18, "lowest_sound_speed_in_any_direction_in_km/s": 2.85, "acoustic_impedance_of_a_polycrystal_in_MRayl": 22.5, "Debye_temperature_from_the_elastic_constants_in_K": 344, "least_lattice_thermal_conductivity_at_300_K_by_Cahill's_model_in_W/(m_K)": 0.69, "lattice_thermal_conductivity_at_300_K_by_Slack's_formula_in_W/(m_K)": null}, "structure": {"cell": {"a": 6.425, "c": 5.231}, "sites": [["Sc", "6h", 0.8318, 0.6636, 0.25], ["In", "2c", "1/3", "2/3", 0.25]], "relaxed_in": "BEEF-vdW", "starting_structure": "a measured one from the Crystallography Open Database"}, "notes_on_the_results": {"notes": ["Sound, from the elastic constants by VASP's BEEF-vdW: in a polycrystal 5.07 km/s lengthwise and 2.98 in shear, from a bulk modulus of 61.4 GPa, a shear modulus of 39.4 GPa and a density of 4.43 g/cm³. Its acoustic impedance is 22.5 MRayl.", "The three waves' speeds in km/s are 5.01, 3.05 and 2.85 along a; 5.18, 3.05 and 3.05 along c. Over all directions they range from 2.85 to 5.18.", "Debye temperature: 344 K, from a mean speed of 3.30 km/s, which is over the single crystal's directions and weights the slowest waves most.", "Cahill's model gives 0.69 W/(m K) at 300 K for the conductivity that its lattice would have as a glass, which is roughly the least that it could have.", "In BEEF-vdW it is a metal, whose electrons carry and scatter heat, so Slack's estimate is left out."]}, "run_times": {"this_calculation": ["The learned potential PET-OMat, finite-difference Hessian to precondition DFT's relaxation, 5 runs (8 atoms): 11 to 15 s each on 4 vCPUs (Intel Xeon), summing to 63 s.", "VASP, BEEF-vdW relaxation in a fixed cell for the elastic constants, 5 runs (8 atoms, 1,573 k-points, spin-polarised): from 11 min (2 steps) to 59 min (3 steps) on 16 vCPUs, summing to 2.6 h.", "Together these used 41 vCPU-hours."]}}